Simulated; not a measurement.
{"formula": "Pd14AuAl", "space_group": "Amm2", "property": "orbital make-up of the electronic states", "method": {"name": "r²SCAN, with Löwdin's projections of the states", "program": "our DFT code", "known_error": "In our tests on 61 crystals, our DFT code and VASP agreed within 0.05 eV on a centre and 1 point on a share nine times in ten, but another choice of orbitals often changes a share by 10 to 60% of itself, and typically moves a centre by 0.1 eV, or by 0.3 for an early metal's d and 0.7 for a metal's p."}, "notes": ["Our DFT code projects the states on free atoms' orbitals, made orthogonal by Löwdin's method, and our own script averages over energy, so counts and shares are approximate.", "A shell's centre is the mean energy of the middle 80% of its filled states, over all its element's atoms, and its marks are the means around their 10% and 90% points. Its count includes its share of the bonds, so a formally empty shell has one too.", "Energies are from the Fermi level, and states are counted down to −12 eV, or −17 for Al 3p. A shell may have gaps between its marks, so its centre is a mean and needn't be a level. Weight in a distant band can pull a mark far out, and the centre too.", "Densities of states are of both spins, and are converged to about 5%, except beside narrow peaks and in dips. Those at the Fermi level are averaged over about 0.1 eV, so beside a steep edge they take in its tail.", "The rest of the states lies in shells that aren't named, such as most elements' outer s, or in no orbital, as between the atoms. Most metals' empty p shells aren't projected on, so their neighbours' counts and shares take in part of that weight.", "These states are calculated without spin–orbit coupling, which would split Au 5d."], "caution": "The crystal's structure or ground state is in some doubt; see the notes after the results.", "values": {"filled_shells": {"Pd 4d": {"electrons_per_atom": 9.3, "centre_eV": -2.52, "lower_mark_eV": -4.6, "upper_mark_eV": -0.5}, "Au 5d": {"electrons_per_atom": 9.7, "centre_eV": -4.5, "lower_mark_eV": -5.7, "upper_mark_eV": -1.6}, "Al 3p": {"electrons_per_atom": 2.0, "centre_eV": -4.04, "lower_mark_eV": -6.0, "upper_mark_eV": -1.3}}, "states_at_the_fermi_level_per_eV_per_atom": 1.15, "mean_states_per_eV_per_atom_in_ranges_from_the_fermi_level": {"−1.5 to 0 eV": 1.67, "−0.3 to 0 eV": 1.64, "0 to 0.3 eV": 0.88, "0 to 1.5 eV": 0.4}, "shares_at_the_fermi_level_percent": {"Pd 4d": 92, "Au 5d": 1, "Al 3p": 1, "the rest": 6}, "states_at_the_fermi_level_per_eV_per_atom_of_its_element": {"Pd 4d": 1.21, "Au 5d": 0.25, "Al 3p": 0.17}}, "structure": {"cell": {"a": 9.065, "b": 5.541, "c": 9.566}, "sites": [["Pd", "2a", 0, 0, 0], ["Pd", "2a", 0, 0, 0.4997], ["Pd", "4c", 0.2467, 0, 0.6661], ["Pd", "4c", 0.255, 0, 0.1687], ["Pd", "4d", 0, 0.2489, 0.2502], ["Pd", "4e", 0.5, 0.2479, 0.583], ["Pd", "8f", 0.2532, 0.2462, 0.4162], ["Au", "2b", 0.5, 0, 0.8317], ["Al", "2b", 0.5, 0, 0.3334]], "relaxed_in": "r²SCAN", "starting_structure": "a calculated one from the Alexandria database"}, "ground_state": {"method": "r²SCAN", "program": "our DFT code", "energy_above_hull_meV_per_atom": 37, "magnetic_order": "ferromagnetic", "kind_of_order_is_decided_in_this_method": false}, "notes_on_the_results": {"notes": ["Within 1.5 eV of the Fermi level the density of states, per eV and atom and averaged over about 0.1 eV, is highest (1.99) at −0.30 eV. Within 1.5 eV of the Fermi level it is lowest (0.25) at the upper end of that range.", "The remaining notes are on the crystal's structure and ground state.", "The magnetic order is undecided, since the lowest states are too close to rank with confidence. DFT often gives a metal weak moments that the real one lacks, so this one's may not be real."]}, "run_times": {"this_property": ["Our DFT code, r²SCAN single point with density of states (16 atoms, 256 k-points, 1,568-point k-mesh for the density of states, spin-polarised): 7.1 min on 16 vCPUs (Intel Xeon)."]}}